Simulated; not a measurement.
{"formula": "ZnSO4", "space_group": "I-4", "property": "band gap under pressure", "method": {"name": "r²SCAN, from cells of slightly less and more volume with the shape and atoms relaxed, at 0 K", "program": "dft", "known_error": "In our tests of r²SCAN on nine mostly stiff crystals without moments, the gap's dE/d ln V was on average 1.0 eV from the measured one and its dE/dP 7 meV per GPa, though a soft crystal's error per GPa can be many times that."}, "notes": ["The remaining notes are on the crystal's structure and ground state.", "The gap in r²SCAN is typically 20 to 30% too narrow, by our tests."], "caution": "Some of these results are doubtful; see the notes after them.", "structure": {"cell": {"a": 4.9, "c": 7.466}, "sites": [["Zn", "2a", 0, 0, 0], ["S", "2c", 0, 0.5, 0.25], ["O", "8g", 0.149, 0.2999, 0.1385]], "relaxed_in": "r²SCAN", "starting_structure": "a calculated one from the Alexandria database"}, "values": {"gap_slope_with_pressure_meV_per_GPa": 16.3, "gap_slope_with_log_volume_eV": -0.29, "least_direct_gap_slope_with_log_volume_eV": -1.83, "hydrostatic_bulk_modulus_GPa": 17.6}, "ground_state": {"method": "r²SCAN", "program": "dft", "energy_above_hull_meV_per_atom": 15, "band_gap_eV": 5.33, "magnetic_order": "none"}, "notes_on_the_results": {"notes": ["With 2% less and more volume (steps of 0.02 in ln V), and the shape and atoms relaxed, the pressure changes by +0.37 and −0.33 GPa, which is a bulk modulus of 17.6 GPa. Each 1% of volume changes a by 0.54% and c by −0.09%.", "The r²SCAN gap changes by +4 meV when squeezed and by −8 meV when stretched, so dE/d ln V is −0.29 eV and dE/dP is 16.3 meV per GPa. The two sides differ, so that slope is rough.", "The least direct gap changes by +36 meV when squeezed and by −37 meV when stretched, so its dE/d ln V is −1.83 eV and its dE/dP is 104.1 meV per GPa.", "A slope of under 1 eV in the volume is within the method's error, so even its sign is unsure.", "The remaining notes are on the crystal's structure and ground state.", "The crystal lies 15 meV per atom above another structure of this formula, one built by analogy with a form of MgSO₄, in space group Cmcm.", "Another structure of this formula, a measured one (COD 9009831) in space group Pnma, lies 12 meV per atom below the crystal."]}, "run_times": {"this_property": ["r²SCAN relaxation in a fixed cell, 5 runs (6 atoms, 432 k-points): from 13 s (1 step) to 26 s (4 steps) on 4 vCPUs (Intel Xeon), summing to 96 s.", "r²SCAN single point with band energies, 3 runs (6 atoms, 5×5×5 k-mesh, bands at 41 k-points): 7 to 10 s each on 4 vCPUs (Intel Xeon), summing to 25 s.", "Together these used 8.1 vCPU-minutes."]}}